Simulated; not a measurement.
{"property": "adsorption energy", "adsorbate": "ZrCl4", "adsorbate_name": "zirconium tetrachloride", "adsorbate_formula": "Cl4Zr", "surface": "TiN(111), with a full layer of F in the places of the next N", "series": ["Adsorption of the compounds MCl4 on TiN(111), with a full layer of F in the places of the next N, changing the central atom M", "Adsorption of ZrCl4 on TiN(111), changing how the surface is ended"], "definition": "The energy of the slab with one adsorbate, less those of the relaxed clean slab and the free adsorbate, so that a negative one means binding. It has no zero-point, thermal or spin–orbit term.", "method": "Plane-wave PAW DFT, with a dipole correction and Gaussian smearing of 0.2 eV, extrapolated to none. r²SCAN+rVV10 relaxed the slabs at a cutoff of 570 eV with a shifted 2×2 mesh, and their energies are single points with a shifted 3×3 mesh. rev-vdW-DF2 and vdW-DF2 each relaxed the lowest structure and its references again, with no search of its own (so a looser form may be lower in it) and with the slab scaled to its own lattice, at 510 eV (570 for vdW-DF2). The free adsorbate is in a box, at Γ with 0.01 eV of smearing. The DFT code's cutoffs are the middle of a smooth edge, and its single points have its search for lower electronic states. The slab's runs have no spin.", "slab": "The slab was cut from the bulk crystal, with 7 atomic layers, of which 4 are Ti. The lowest 3 are held at the bulk's places. A held layer of O covers its back. Its cell has 48 Ti, 36 N, 12 F and 12 O, and one adsorbate on one side, which is 1.08 per nm².", "search": "The learned potential PET-MAD with D3 and another learned potential proposed poses from 208 starts and 48 further moves. DFT took a few steps in 10 trials, and went on to relax 5. The search was for the whole molecule, and didn't look for its reactions, whose products may lie much lower. Starts were put in contact, so a barrier may lie between the gas and a structure here.", "known_errors": "This sort of face wasn't checked against measurements. On others r²SCAN+rVV10 mostly bound small adsorbates too strongly, with mean errors of 23% for atoms, radicals and CO on bare metals, 31% for other molecules there and 41% on bare conducting compounds. Against the RPA on its own structures, on Cu, Ru, Mo and TiN, r²SCAN+rVV10 bound molecules more strongly by 0.42 eV on average (44%, in 38 cases), and atoms and radicals by 0.45 eV (12%, in 17). rev-vdW-DF2 did so by 21% and 13%. In 70 random cases, two searches that were at least as thorough as this one differed by over 0.05 eV in five (by up to 1.2 eV, or about 50%), and in a sixth only one of them found a minimum with the molecule whole. So a lower structure is missed in a few per cent or more. In 25 cases, 1.3 to 2 times the area moved the energy by 0.02 eV on average (1%), and 0.19 at most. On ten metallic faces two more held layers moved CO's and O's energies by 0.06 eV on average (2%), and by 0.13 at most.", "notes": ["The full, ordered layer is an idealised ending."], "adsorption_energy_eV": {"r²SCAN+rVV10": -0.44, "rev-vdW-DF2": -0.35, "vdW-DF2": -0.42}, "agreement": "The 3 functionals agree on the sign. They span 0.09 eV, or 20% of r²SCAN+rVV10's value.", "lower_product_from_another_start": {"about": "So in r²SCAN+rVV10 the whole adsorbate is at best metastable. The barrier to this wasn't calculated and may be high, and other products may lie lower.", "binding": "It is split into Cl3Zr (bonded to the surface's F) and Cl (bonded to the surface's Ti). Within the adsorbate 1 Zr–Cl bond opened. Within the slab 4 Ti–F bonds opened and 1 Ti–F bond formed.", "energy_from_the_same_zero_eV": {"r²SCAN+rVV10": -0.68, "rev-vdW-DF2": -0.27, "vdW-DF2": -0.21}}, "in_r²SCAN+rVV10": {"geometry": {"about": "A bond here is a distance within 0.4 Å of the sum of two covalent radii, or 0.3 Å with H.", "binding": "No atom of it is within bonding distance of the surface, and it has no ordinary hydrogen bond.", "pair_that_comes_nearest_to_a_bond_ang": {"adsorbate Zr to surface F": 3.37}, "height_of_its_lowest_Cl_over_the_outermost_F_ang": 2.76, "its_most_changed_bonds_free_and_adsorbed_ang": {"Zr–Cl": [[2.323, 2.319], [2.323, 2.326], [2.323, 2.325], [2.324, 2.326]]}, "largest_move_in_the_slab_but_for_H_ang": {"F": 0.05}, "shortest_distance_to_its_periodic_images_ang": 7.27}, "parts_of_the_energy_eV": {"straining_the_slab": 0.01, "straining_the_adsorbate": 0.01, "joining_the_two_in_those_shapes": -0.46}, "rVV10's_term_within_the_whole_eV": -0.36, "bader_charges_e": {"net_on_the_adsorbate's_atoms": 0.03}, "dipole_of_the_free_adsorbate_debye": 0.01, "work_function_clean_and_covered_eV": [4.33, 4.46], "vibrations": {"about": "Harmonic and unscaled. The slab is fixed. Modes against the surface are rough, and those under 100 cm⁻¹ aren't listed.", "free_per_cm": [425, 423, 422, 373, 105, 104, 104], "adsorbed_per_cm": [424, 419, 419, 373, 113, 113, 108, 100, 100], "change_of_zero_point_energy_on_adsorption_eV": 0.01}, "structure": {"about": "In Å, from the slab's nearest atom, with z along the outward normal.", "cell_ang": [[10.347, 0.0, 0.0], [-5.174, 8.961, 0.0], [0.0, 0.0, 30.0]], "adsorbate": ["Zr -2.54 -1.43 3.48", "Cl -1.42 -3.34 2.77", "Cl -2.56 -1.47 5.80", "Cl -1.42 0.50 2.83", "Cl -4.75 -1.42 2.77"], "nearest_atoms_of_the_slab": ["F 0.00 0.00 0.00", "F -2.57 1.48 0.00", "F 0.02 -2.98 -0.08", "F -5.16 0.01 -0.08", "F -5.18 -2.99 0.00", "F -2.57 -4.50 0.00", "F -2.56 -1.47 0.11", "Ti -1.78 -2.95 -1.23", "Ti -4.24 -1.54 -1.23", "F -0.01 -5.96 0.02"]}}, "as_the_other_functionals_relaxed_it": {"rev-vdW-DF2": {"lattice_longer_by_percent": 0.1, "distance_from_its_Zr_to_F_ang": 3.57}, "vdW-DF2": {"lattice_longer_by_percent": 2.5, "distance_from_its_Zr_to_F_ang": 3.54}}, "orbital_levels_from_the_vacuum_eV": {"about": "An empty level within 1.2 eV of the vacuum is left out.", "r²SCAN+rVV10": {"free_adsorbate": {"highest_filled": -8.67, "lowest_empty": -3.37}}}, "runs_below": "They are those on the slab with its adsorbate, and any that ran out of memory. The references' had like inputs, and are left out with their warnings. The first steps were stopped after six on purpose, which the DFT code can call a failure.", "run_times": ["relaxations with a learned potential, and not DFT (113 atoms): 14 s on one shared H100.", "search for poses with the learned potential PET-MAD-S 1.6.0 and D3 (113 atoms): 716 s on 16 vCPUs (Intel Xeon).", "r²SCAN+rVV10 first steps from several poses in the DFT code, 3 runs (113 atoms): 394 to 624 s each on 8 vCPUs (AMD EPYC, Intel Xeon).", "r²SCAN+rVV10 relaxation, 4 runs (113 atoms): 77 to 160 s each on 8 vCPUs (AMD EPYC, Intel Xeon).", "r²SCAN+rVV10 forces at displaced structures, for vibrations, in the DFT code (113 atoms): 2,194 s on 8 vCPUs (AMD EPYC).", "run in the DFT code that needed more memory, 2 runs: 920 to 1,791 s each on 8 vCPUs (AMD EPYC, Intel Xeon).", "r²SCAN+rVV10 single point (113 atoms): 724 s on 16 vCPUs (Intel Xeon).", "r²SCAN+rVV10 single point, 4 runs (113 atoms): 390 to 1,600 s each on 8 vCPUs (AMD EPYC, Intel Xeon).", "rev-vdW-DF2 relaxation, 2 runs (113 atoms): 208 to 387 s each on 8 vCPUs (AMD EPYC, Intel Xeon).", "rev-vdW-DF2 single point, 2 runs (113 atoms): 180 to 236 s each on 8 vCPUs (Intel Xeon).", "vdW-DF2 relaxation, 2 runs (113 atoms): 380 to 827 s each on 8 vCPUs (Intel Xeon).", "vdW-DF2 single point, 2 runs (113 atoms): 242 to 313 s each on 8 vCPUs (Intel Xeon)."]}